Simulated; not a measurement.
{"formula": "Sr3PtSb2", "space_group": "Pnma", "property": "refractive index and optical absorption", "method": {"name": "r²SCAN with spin–orbit coupling, by independent particles, with the shift that would give HSE06's gap without the coupling, and without excitons, local fields or phonons", "program": "dft", "known_error": "In our tests it missed 15 measured gaps of compounds of Tl, Pb or Bi by 0.4 eV on average, mostly too low, and eight refractive indices were 4% too high."}, "notes": ["Each transition is smeared by 0.1 eV, which limits how well an onset is placed.", "The onsets share the error of HSE06's gap. In our tests on nine compounds of Pd, Pt or Ir without moments, none an oxide, fluoride or chloride, HSE06 missed the measured gap by 0.3 eV on average, either way.", "The remaining notes are on the crystal's structure and ground state.", "The ground state's band edges weren't searched for again with spin–orbit coupling, so its gap with that may be too wide. The ground state's two gaps alone don't show whether spin–orbit coupling has inverted the bands.", "Without spin–orbit coupling, a narrow gap in r²SCAN+rVV10 of a compound of Sb, Te, Hg or Tl can be too wide as well as too narrow."], "caution": "Some of these results are doubtful; see the notes after them.", "structure": {"cell": {"a": 12.806, "b": 4.7, "c": 12.503}, "sites": [["Sr", "4c", 0.0559, 0.25, 0.1227], ["Sr", "4c", 0.2248, 0.25, 0.8003], ["Sr", "4c", 0.3843, 0.25, 0.0496], ["Pt", "4c", 0.1226, 0.25, 0.3645], ["Sb", "4c", 0.301, 0.25, 0.4931], ["Sb", "4c", 0.4838, 0.25, 0.8077]], "relaxed_in": "r²SCAN+rVV10", "starting_structure": "a calculated one from the Alexandria database"}, "values": {"refractive_index_at_long_wavelengths": 3.62, "electronic_permittivity": 13.1, "refractive_index_at_589_nm": 3.91, "refractive_index_at_589_nm_by_polarisation": {"along a": 3.89, "along b": 3.83, "along c": 4.01}, "birefringence_at_long_wavelengths": 0.543, "birefringence_at_589_nm": 0.188, "abbe_number": null, "onset_of_direct_absorption_at_1_per_μm_eV": 0.56, "onset_above_band_gap_eV": 0.15, "onset_of_direct_absorption_at_10_per_μm_eV": 1.39, "direct_absorption_at_589_nm_per_μm": 27, "efficiency_of_an_ideal_solar_cell_0.5_μm_thick_by_direct_absorption_percent": 9.5}, "ground_state": {"method": "r²SCAN+rVV10", "program": "dft", "energy_above_hull_meV_per_atom": 14, "magnetic_order": "none"}, "notes_on_the_results": {"notes": ["Every transition is moved up by 0.25 eV, which without the coupling would make the least direct gap 0.41 eV, as in HSE06. The coupling widens r²SCAN's least direct gap by 0.03 eV, to 0.19 eV, which the shift makes 0.44 eV. It widens r²SCAN's band gap by 0.03 eV, and the same change turns the 0.37 eV in HSE06 into 0.41 eV.", "Some polarisation reaches 1 per μm at 0.46 eV, and at 0.92 eV all of them do, a spread of 0.46 eV. By axis, it is first reached at 0.80 eV along a, 0.46 eV along b and 0.92 eV along c.", "Up to 7 eV, the mean ε₂, smoothed by 0.1 eV, has a peak of 13 at 2.5 eV.", "Light of 589 nm lies above the direct gap, so the index there is the real part of a complex one, which we haven't tested and which can change fast with the wavelength. The mean index doesn't rise from 656 nm to 486, where it is 3.76 and 3.41, so it has no Abbe number.", "Sunlight (AM1.5G) offers 66.9 mA/cm² above the band gap of 0.41 eV, of which a film 500 nm thick on a mirror, with no reflection at its front, absorbs 64.1. With only the radiative loss of a perfect absorber with that gap, a film's efficiency would be 9.5%. That is as uncertain as the absorption near the edge.", "Without the coupling, by the same functional and shift, absorption would reach 1 per μm at 0.49 eV, which is 0.12 eV above its band gap of 0.37 eV; the spread between polarisations would be 0.53 eV; at 589 nm the absorption would be 23 per μm and the index 3.83; a film's efficiency would be 8.0%.", "The shift exceeds the unshifted direct gap with the coupling, so the strength of the absorption near the edge is uncertain."]}, "run_times": {"this_property": ["r²SCAN single point (24 atoms, 12 k-points): 13 s on 4 vCPUs (AMD EPYC).", "r²SCAN single point (24 atoms, 72 k-points): 13 s on 16 vCPUs (AMD EPYC).", "r²SCAN single point with band energies, 2 runs (24 atoms, 32 k-points): 12 s (bands at 15 k-points) and 28 s (bands at 68 k-points) on 16 vCPUs (AMD EPYC).", "HSE06 single point with band energies, 3 runs (24 atoms, 12 k-points): from 37 s (bands at 6 k-points) to 48 s (bands at 7 k-points) on 32 vCPUs (Intel Xeon), summing to 2.1 min.", "r²SCAN+SOC single point with band energies (24 atoms, 24 k-points, with a search for the band edges over many further k-points): 36 s on 16 vCPUs (AMD EPYC).", "r²SCAN+SOC ground state and band symmetries (24 atoms, 96 k-points): 13 min on 16 vCPUs (AMD EPYC).", "r²SCAN+SOC single point with independent-particle optics (24 atoms, 63 k-points, 504-point k-mesh for the optics, 734 bands): 20 min on 16 vCPUs (AMD EPYC).", "r²SCAN single point with independent-particle optics (24 atoms, 63 k-points, 504-point k-mesh for the optics, 367 bands): 3.6 min on 16 vCPUs (AMD EPYC).", "r²SCAN single point with independent-particle optics (24 atoms, 40 k-points, 20-point k-mesh for the optics, 367 bands, k·p interpolation between the k-points): 3.7 min on 4 vCPUs (AMD EPYC).", "Together these used 12 vCPU-hours."]}}